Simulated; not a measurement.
{"formula": "CsCuMnSe2", "space_group": "Cmme", "property": "effective masses", "method": {"name": "r²SCAN+rVV10 without spin–orbit coupling or phonons, as the bare bands' conductivity masses, averaged over each edge's carriers at 300 K", "program": "The DFT code and BoltzTraP2 26.3.1", "known_error": "We have no test on magnets, whose masses depend strongly on the functional."}, "notes": ["A carrier's mass is the harmonic mean over directions.", "The distance to the next band is the least at one k-point, among the states within 0.1 eV of the edge.", "The moments are held in their order, which a real crystal may have lost at 300 K. Another order, even of nearly the same energy, can halve or double a heavy mass.", "The remaining notes are on the crystal's structure and ground state.", "Without a U, the gap in r²SCAN+rVV10 of a compound with moments on an open d shell can be several times too narrow.", "r²SCAN+rVV10 can choose the wrong magnetic order, or give one to a crystal that really has none."], "structure": {"cell": {"a": 6.074, "b": 14.586, "c": 6.013}, "sites": [["Cs", "4g", 0, 0.25, 0.2324], ["Cu", "4c", 0, 0, 0], ["Mn", "4b", 0.25, 0, 0.5], ["Se", "8m", 0, 0.1048, 0.7218]], "relaxed_in": "r²SCAN+rVV10", "starting_structure": "a calculated one from the Alexandria database"}, "values": {"electron_mass_mₑ": 0.58, "electron_masses_by_direction_mₑ": {"along b": 0.54, "along a": 0.57, "along c": 0.63}, "electron_density_of_states_mass_mₑ": 0.55, "effective_density_of_conduction_states_at_300_K_per_cm3": 1e+19, "distance_to_the_next_conduction_band_of_its_spin_eV": 0.31, "hole_mass_mₑ": 2.2, "hole_masses_by_direction_mₑ": {"along a": 1.4, "along c": 2.2, "along b": 4.9}, "hole_density_of_states_mass_mₑ": 3.1, "effective_density_of_valence_states_at_300_K_per_cm3": 1.4e+20, "distance_to_the_next_valence_band_of_its_spin_eV": 0.0}, "ground_state": {"method": "r²SCAN+rVV10", "program": "dft", "energy_above_hull_meV_per_atom": 24, "magnetic_order": "antiferromagnetic"}, "notes_on_the_results": {"notes": ["The magnetic cell is twice as large as the crystal's primitive cell. That folds the bands, so the next band can be the same one, brought from another wavevector."]}, "run_times": {"this_property": ["r²SCAN+rVV10 single point with band energies, 6 runs (20 atoms, 80 k-points, spin-polarised): from 22 s (bands at 28 k-points) to 4.8 min (bands at 320 k-points) on 16 vCPUs, summing to 15 min.", "BoltzTraP2, band interpolation and Boltzmann transport (20 atoms, 16 bands, 544 irreducible k-points): 12 s on 4 vCPUs (Intel Xeon).", "Together these used 4.0 vCPU-hours."]}}